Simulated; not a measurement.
{"material": "Ru(0001) on BaWO₄(001) (scheelite structure)", "family": "metal films on oxides and halides", "design": {"metal": "Ru(0001)", "substrate": "BaWO4(001)"}, "interface": "Ru(0001) on BaWO₄(001) (scheelite structure)", "metal_structure": "hcp", "model": "A clean film on a clean face, at 0 K. It is strained to a common cell with at least six of its atoms to a layer, and never to a smaller one or a multiple of that, even where the two lattices match, so it usually meets the face at many different sites. The work of adhesion is the work to part them, or twice the metal's surface energy if that is less. The contact angle follows from it by the Young–Dupré equation.", "method": "r²SCAN+rVV10 with PAW at 450 eV, in the DFT code. The learned potential PET-MAD searched for the face's reconstruction and the film's placing, and DFT relaxed the lowest that it found, with the ceramic's lower half held and the film's outer layers rigid. There is no dipole correction. Each material's crystal and surface energy, and an insulator's band edges, were calculated once beforehand, and aren't among this design's timed runs.", "check_against_measurements": {"summary": "The work of adhesion was compared with published wetting, mostly read at second hand (Harding 1970, Ogino 1973, Li 1992, Gladkikh 2015, and others). Nearly all is of liquid drops, whose works were divided by 0.78, the median ratio of the liquids' measured tensions to the calculated surface energies. On 46 pairs, changes were 0.73 J/m² off, against 0.84 for predicting none, but changes of substrate alone were no better than predicting none, and Fe, Co and Ni on silica came out about 1 J/m² too low. So the least change is supported only for a change of metal. A single contact angle, fitted to all pairs, does better, at 0.60. Pairs that reacted in the laboratory were left out, though some are allowed here, such as Ti on MgO. The angle was not scored, and the height and the barrier are unchecked. Three pairs that were found later, on Y₂O₃ and BaTiO₃, were missed by 0.4 to 0.6 J/m², and leave those figures nearly as they are. Only 16 of the listed crystals were compared, so the rest are unchecked, as are films of Sb, Bi and compounds.", "properties": {"work of adhesion": {"bar": "missed, with an error in a change of 0.73 J/m² where at most 0.45 was allowed, and 73% of signs right where 80% were needed", "least_change_taken_as_resolved": "0.8 J/m²"}}, "failed": {"a work of adhesion's change between two substrates": "an error in a change of 0.68 J/m², against a bar of 0.45 and 0.60 for predicting no change"}}, "warnings": ["There is no Hubbard U, and no spin unless the metal is a magnet, so electrons that pass to the oxide's cations are poorly described."], "work_of_adhesion_J_per_m2": 0.89, "work_to_part_J_per_m2": 0.89, "work_to_part_before_sides_relax_J_per_m2": 1.47, "work_to_part_by_PET_MAD_J_per_m2": 0.47, "given_back_as_sides_relax_J_per_m2": {"film": 0.08, "ceramic": 0.51}, "contact_angle_degrees": 137, "metal_surface_energy_J_per_m2": 3.24, "ceramic_surface_energy_mean_of_both_faces_J_per_m2": 0.58, "first_layer_above_highest_ceramic_atom_angstrom": 1.67, "first_layer_to_nearest_ceramic_atom": {"Ru–O": {"least_angstrom": 2.14, "mean_angstrom": 2.61, "film_atoms": 15, "film_atoms_near_the_least": 9, "near_means_within_angstrom": 0.35}, "Ru–Ba": {"least_angstrom": 3.16, "mean_angstrom": 3.81, "film_atoms": 15, "film_atoms_near_the_least": 4, "near_means_within_angstrom": 0.35}, "Ru–W": {"least_angstrom": 2.72, "mean_angstrom": 3.6, "film_atoms": 15, "film_atoms_near_the_least": 3, "near_means_within_angstrom": 0.35}}, "in_the_top_angstrom_of_a_cell_of_the_bare_face": "2 O and 1 Ba", "area_angstrom2": 94.6, "film_principal_strains": [0.0204, -0.0181], "angle_as_laid_between_film_shortest_in_plane_bond_and_face_shortest_repeat_degrees": 15.9, "k_mesh": [4, 2, 1], "electron_barrier_with_HSE06_edges_eV": 2.01, "ceramic_HSE06_gap_on_its_mesh_eV": 6.33, "barrier_range_over_the_middle_atoms_eV": 0.74, "barrier_definition": "The bulk's HSE06 conduction edge, lined up on the electrostatic potential at the slab's middle atoms, less the slab's r²SCAN+rVV10 Fermi level. The range is the span of those atoms' line-ups. That span is between single sites of a thin, relaxed slab, and isn't the mean's error. In 173 test designs the innermost atoms alone moved the mean by at most about 0.25 eV.", "bulk_HSE06_and_r2SCAN_edges_seconds_on_16_CPUs": 168, "crystals": ["BaWO₄ is indexed in I41/a, with a = 5.615 Å, c = 12.570 Å, as DFT relaxed it. It started from the Materials Project's entry mp-19048, which PET-MAD relaxed first."], "structure_relaxed_by_PET_MAD": {"cell_angstrom": [[5.615, 5.615, 0.0], [-11.23, 5.615, 0.0], [0.0, 0.0, 30.842]], "elements": ["O", "O", "O", "O", "O", "O", "Ba", "Ba", "Ba", "W", "W", "W", "O", "O", "O", "O", "O", "O", "O", "O", "O", "O", "O", "O", "Ba", "Ba", "Ba", "W", "W", "W", "O", "O", "O", "O", "O", "O", "O", "O", "O", "O", "O", "O", "Ba", "Ba", "Ba", "W", "W", "W", "O", "O", "O", "O", "O", "O", "O", "O", "O", "O", "O", "O", "Ba", "Ba", "Ba", "W", "W", "W", "O", "O", "O", "O", "O", "O", "Ru", "Ru", "Ru", "Ru", "Ru", "Ru", "Ru", "Ru", "Ru", "Ru", "Ru", "Ru", "Ru", "Ru", "Ru", "Ru", "Ru", "Ru", "Ru", "Ru", "Ru", "Ru", "Ru", "Ru", "Ru", "Ru", "Ru", "Ru", "Ru", "Ru", "Ru", "Ru", "Ru", "Ru", "Ru", "Ru", "Ru", "Ru", "Ru", "Ru", "Ru", "Ru", "Ru", "Ru", "Ru", "Ru", "Ru", "Ru", "Ru", "Ru", "Ru", "Ru", "Ru", "Ru", "Ru", "Ru", "Ru", "Ru", "Ru", "Ru"], "positions_angstrom": [[-0.798, 7.224, 5.5], [-6.413, 7.224, 5.5], [-0.798, 1.609, 5.5], [-4.819, 9.631, 5.501], [0.796, 4.017, 5.501], [-4.819, 4.017, 5.501], [-2.804, 5.615, 6.404], [-8.418, 5.615, 6.404], [2.811, 5.615, 6.404], [-5.612, 8.425, 6.517], [0.002, 2.81, 6.517], [-5.612, 2.81, 6.517], [-6.909, 3.636, 7.463], [-6.909, 9.251, 7.463], [-1.294, 3.636, 7.463], [-4.311, 7.596, 7.453], [1.304, 1.982, 7.453], [1.304, 7.596, 7.453], [-1.289, 6.356, 8.534], [-6.904, 6.356, 8.534], [-1.289, 0.741, 8.534], [-4.32, 10.49, 8.536], [1.295, 4.875, 8.536], [-4.32, 4.875, 8.536], [-2.807, 8.421, 9.549], [-8.422, 8.421, 9.549], [-2.807, 2.806, 9.549], [-5.613, 5.614, 9.524], [-11.228, 5.614, 9.524], [0.001, 5.614, 9.524], [-4.896, 6.906, 10.527], [0.719, 1.291, 10.527], [0.719, 6.906, 10.527], [-6.333, 4.324, 10.527], [-6.333, 9.938, 10.527], [-0.719, 4.324, 10.527], [-3.553, 9.911, 11.745], [2.212, 4.23, 11.837], [-3.56, 4.352, 11.772], [-2.106, 6.915, 11.774], [-7.656, 6.858, 11.714], [-2.163, 1.371, 11.83], [-5.664, 8.441, 12.708], [0.014, 2.821, 12.657], [0.025, 8.372, 12.684], [-2.824, 5.625, 12.764], [-8.407, 5.589, 12.699], [2.838, 5.608, 12.783], [-4.137, 6.294, 13.798], [-9.662, 6.416, 13.657], [1.472, 6.188, 13.767], [-7.128, 4.873, 13.731], [4.201, 5.039, 13.778], [-1.536, 4.798, 13.685], [-4.073, 9.273, 14.818], [1.645, 3.425, 15.287], [-4.453, 3.055, 15.313], [-1.686, 7.459, 14.7], [-6.91, 7.873, 15.294], [-1.637, 2.299, 15.408], [-5.671, 5.486, 15.9], [-11.017, 5.941, 15.879], [-0.109, 5.497, 15.836], [-2.901, 8.279, 15.72], [3.057, 3.028, 16.293], [-3.036, 2.818, 16.374], [-7.572, 3.717, 16.806], [3.793, 4.628, 16.791], [-2.668, 4.564, 16.771], [-3.766, 7.12, 16.771], [-8.79, 7.076, 17.169], [1.904, 6.896, 17.308], [-2.284, 1.665, 18.934], [-0.42, 3.514, 19.007], [-3.009, 4.316, 18.857], [-5.667, 5.046, 19.048], [-8.323, 5.809, 18.996], [-10.962, 6.53, 19.075], [1.417, 5.39, 18.994], [-1.149, 6.168, 19.033], [-3.814, 6.933, 18.936], [-6.376, 7.63, 19.02], [-9.081, 8.338, 18.908], [-4.927, 2.397, 18.965], [-1.898, 8.821, 18.948], [-4.573, 9.537, 19.02], [-7.168, 10.247, 18.901], [-0.807, 2.016, 21.077], [1.091, 3.873, 21.026], [-1.554, 4.625, 21.052], [-4.126, 5.38, 21.026], [-6.794, 6.129, 21.08], [-9.397, 6.866, 21.1], [2.968, 5.734, 21.05], [0.344, 6.502, 21.069], [-2.299, 7.275, 21.029], [-4.891, 7.986, 21.062], [-7.553, 8.759, 21.017], [-3.404, 2.78, 21.017], [-6.025, 3.492, 21.038], [-8.632, 4.255, 21.042], [-5.682, 10.598, 21.063], [-2.297, 1.643, 23.214], [-0.425, 3.515, 23.214], [-3.045, 4.264, 23.214], [-5.666, 5.012, 23.214], [-8.286, 5.761, 23.214], [-10.906, 6.51, 23.214], [1.447, 5.387, 23.214], [-1.174, 6.135, 23.214], [-3.794, 6.884, 23.214], [-6.414, 7.632, 23.214], [-9.034, 8.381, 23.214], [-4.917, 2.392, 23.214], [-1.922, 8.755, 23.214], [-4.542, 9.504, 23.214], [-7.163, 10.253, 23.214], [-0.799, 2.018, 25.342], [1.072, 3.889, 25.342], [-1.548, 4.638, 25.342], [-4.168, 5.387, 25.342], [-6.788, 6.135, 25.342], [-9.409, 6.884, 25.342], [2.944, 5.761, 25.342], [0.324, 6.51, 25.342], [-2.297, 7.258, 25.342], [-4.917, 8.007, 25.342], [-7.537, 8.756, 25.342], [-3.42, 2.766, 25.342], [-6.04, 3.515, 25.342], [-8.66, 4.264, 25.342], [-5.666, 10.627, 25.342]]}, "structure_relaxed_by_DFT": {"cell_angstrom": [[5.615, 5.615, 0.0], [-11.23, 5.615, 0.0], [0.0, 0.0, 30.842]], "elements": ["O", "O", "O", "O", "O", "O", "Ba", "Ba", "Ba", "W", "W", "W", "O", "O", "O", "O", "O", "O", "O", "O", "O", "O", "O", "O", "Ba", "Ba", "Ba", "W", "W", "W", "O", "O", "O", "O", "O", "O", "O", "O", "O", "O", "O", "O", "Ba", "Ba", "Ba", "W", "W", "W", "O", "O", "O", "O", "O", "O", "O", "O", "O", "O", "O", "O", "Ba", "Ba", "Ba", "W", "W", "W", "O", "O", "O", "O", "O", "O", "Ru", "Ru", "Ru", "Ru", "Ru", "Ru", "Ru", "Ru", "Ru", "Ru", "Ru", "Ru", "Ru", "Ru", "Ru", "Ru", "Ru", "Ru", "Ru", "Ru", "Ru", "Ru", "Ru", "Ru", "Ru", "Ru", "Ru", "Ru", "Ru", "Ru", "Ru", "Ru", "Ru", "Ru", "Ru", "Ru", "Ru", "Ru", "Ru", "Ru", "Ru", "Ru", "Ru", "Ru", "Ru", "Ru", "Ru", "Ru", "Ru", "Ru", "Ru", "Ru", "Ru", "Ru", "Ru", "Ru", "Ru", "Ru", "Ru", "Ru"], "positions_angstrom": [[-0.798, 7.224, 5.5], [-6.413, 7.224, 5.5], [-0.798, 1.609, 5.5], [-4.819, 9.631, 5.501], [0.796, 4.017, 5.501], [-4.819, 4.017, 5.501], [-2.804, 5.615, 6.404], [-8.418, 5.615, 6.404], [2.811, 5.615, 6.404], [-5.612, 8.425, 6.517], [0.002, 2.81, 6.517], [-5.612, 2.81, 6.517], [-6.909, 3.636, 7.463], [-6.909, 9.251, 7.463], [-1.294, 3.636, 7.463], [-4.311, 7.596, 7.453], [1.304, 1.982, 7.453], [1.304, 7.596, 7.453], [-1.289, 6.356, 8.534], [-6.904, 6.356, 8.534], [-1.289, 0.741, 8.534], [-4.32, 10.49, 8.536], [1.295, 4.875, 8.536], [-4.32, 4.875, 8.536], [-2.807, 8.421, 9.549], [-8.422, 8.421, 9.549], [-2.807, 2.806, 9.549], [-5.613, 5.614, 9.524], [-11.228, 5.614, 9.524], [0.001, 5.614, 9.524], [-4.896, 6.906, 10.527], [0.719, 1.291, 10.527], [0.719, 6.906, 10.527], [-6.333, 4.324, 10.527], [-6.333, 9.938, 10.527], [-0.719, 4.324, 10.527], [-3.576, 9.898, 11.69], [2.177, 4.242, 11.764], [-3.543, 4.364, 11.709], [-2.088, 6.926, 11.715], [-7.678, 6.841, 11.646], [-2.141, 1.358, 11.753], [-5.693, 8.412, 12.746], [0.009, 2.828, 12.742], [0.031, 8.395, 12.722], [-2.814, 5.639, 12.712], [-8.431, 5.578, 12.649], [2.829, 5.611, 12.713], [-4.144, 6.288, 13.729], [-9.679, 6.396, 13.618], [1.482, 6.212, 13.706], [-7.14, 4.886, 13.674], [4.173, 5.02, 13.715], [-1.538, 4.826, 13.654], [-4.083, 9.252, 14.746], [1.558, 3.427, 15.202], [-4.423, 3.119, 15.234], [-1.691, 7.489, 14.659], [-6.967, 7.865, 15.254], [-1.618, 2.284, 15.307], [-5.677, 5.505, 15.854], [-11.077, 5.865, 15.825], [-0.087, 5.564, 15.815], [-2.907, 8.301, 15.691], [2.966, 3.019, 16.227], [-2.989, 2.865, 16.285], [-7.616, 3.81, 16.734], [3.691, 4.622, 16.734], [-2.598, 4.595, 16.698], [-3.781, 7.115, 16.7], [-8.886, 7.042, 17.084], [1.875, 6.985, 17.237], [-2.28, 1.662, 18.876], [-0.407, 3.513, 18.941], [-3.003, 4.318, 18.803], [-5.663, 5.056, 18.979], [-8.319, 5.809, 18.913], [-10.943, 6.534, 18.996], [1.427, 5.39, 18.96], [-1.157, 6.158, 18.965], [-3.797, 6.93, 18.879], [-6.368, 7.628, 18.952], [-9.066, 8.335, 18.81], [-4.889, 2.362, 18.884], [-1.888, 8.814, 18.893], [-4.577, 9.53, 18.963], [-7.165, 10.251, 18.844], [-0.79, 2.02, 20.992], [1.098, 3.88, 20.952], [-1.533, 4.626, 20.977], [-4.135, 5.378, 20.948], [-6.777, 6.129, 20.994], [-9.386, 6.868, 21.016], [2.972, 5.748, 20.999], [0.335, 6.508, 20.973], [-2.275, 7.262, 20.973], [-4.897, 8.003, 20.98], [-7.532, 8.747, 20.957], [-3.398, 2.762, 20.966], [-6.007, 3.5, 20.957], [-8.633, 4.249, 20.966], [-5.656, 10.613, 20.972], [-2.288, 1.651, 23.096], [-0.416, 3.523, 23.096], [-3.036, 4.271, 23.096], [-5.656, 5.02, 23.096], [-8.277, 5.769, 23.096], [-10.897, 6.517, 23.096], [1.456, 5.394, 23.096], [-1.165, 6.143, 23.096], [-3.785, 6.892, 23.096], [-6.405, 7.64, 23.096], [-9.025, 8.389, 23.096], [-4.908, 2.4, 23.096], [-1.913, 8.763, 23.096], [-4.534, 9.512, 23.096], [-7.154, 10.26, 23.096], [-0.79, 2.026, 25.224], [1.081, 3.897, 25.224], [-1.539, 4.646, 25.224], [-4.159, 5.394, 25.224], [-6.78, 6.143, 25.224], [-9.4, 6.892, 25.224], [2.953, 5.769, 25.224], [0.333, 6.517, 25.224], [-2.288, 7.266, 25.224], [-4.908, 8.014, 25.224], [-7.528, 8.763, 25.224], [-3.411, 2.774, 25.224], [-6.031, 3.523, 25.224], [-8.651, 4.271, 25.224], [-5.656, 10.635, 25.224]]}, "notes_on_the_results": {"warnings": ["The ceramic's top, from which the height is taken, is at its highest O, and 0.52 Å above the bare face's. Of the atoms in its outer 1 Å, 2 of 6 O have risen by 0.37 to 0.52 Å and 2 of 2 W have risen by 0.53 to 0.59 Å. The rest have kept their heights within 0.1 Å."]}, "run_times": ["search of a film's placings with PET-MAD (132 atoms): 125 s on 16 vCPUs (Intel Xeon).", "r²SCAN+rVV10 relaxation of a slab, 5 runs (60 to 132 atoms): 61 to 528 s each on 16 vCPUs (AMD EPYC, Intel Xeon).", "r²SCAN+rVV10 levels of a slab (132 atoms): 187 s on 16 vCPUs (Intel Xeon)."]}